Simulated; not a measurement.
{"formula": "CuCrO3", "space_group": "P-1", "property": "electric field gradients and quadrupole couplings", "method": {"name": "r²SCAN+U (U = 3 eV on Cu and 1 eV on Cr)", "program": "dft", "known_error": "In our tests on 74 crystals, none a known magnet or with a U, 83 quadrupole couplings lay typically 10% from the measured ones, but small ones can be far off, and in four salts with nearly degenerate d orbitals Fe's Mössbauer splittings were mostly 1.6 to 3 times too large."}, "notes": ["The gradients are for atoms at rest. Vzz is the tensor's principal value of largest size. A coupling is the size of eQVzz/h, for the isotope's tabulated quadrupole moment Q (Stone, IAEA, INDC(NDS)-0833, 2021). A site's number counts its element's sites in the structure's order.", "The gradients are those of the magnetic state, whose order, uneven filling of the orbitals or slight distortion can give a site a gradient or an asymmetry that the structure's symmetry forbids. Where it makes a site's atoms differ, the largest is given. An NQR line leaves out the hyperfine field of that order, which would split it.", "The remaining notes are on the crystal's structure and ground state.", "In our tests on ten oxides and oxychlorides of divalent Cu, the gap in r²SCAN with a U missed measured ones by 0.4 eV on average, and was from 1.0 too narrow to 0.4 too wide.", "r²SCAN+U can choose the wrong magnetic order, or give one to a crystal that really has none."], "caution": "Some of these results are doubtful; see the notes after them.", "structure": {"cell": {"a": 2.97, "b": 5.472, "c": 6.975, "alpha": 69.21, "beta": 72.76, "gamma": 79.63}, "sites": [["Cu", "2i", 0.2241, 0.307, 0.1609], ["Cr", "2i", 0.2276, 0.289, 0.6789], ["O", "2i", 0.062, 0.6914, 0.0567], ["O", "2i", 0.2604, 0.9309, 0.2947], ["O", "2i", 0.3538, 0.428, 0.378]], "relaxed_in": "r²SCAN+U (U = 3 eV on Cu and 1 eV on Cr)", "starting_structure": "a calculated one from the Alexandria database"}, "values": {"sites": {"Cu": {"Vzz_1e21_V_per_m2": -14.2, "asymmetry": 0.09, "Vzz_axis": "at 83° to its shortest bond (to O)", "isotope": "63Cu", "quadrupole_coupling_size_MHz": 75.5, "highest_NQR_line_MHz": 37.8}, "Cr": {"Vzz_1e21_V_per_m2": 5.24, "asymmetry": 0.91, "isotope": "53Cr", "quadrupole_coupling_size_MHz": 19.0, "highest_NQR_line_MHz": 10.7}, "O1": {"Vzz_1e21_V_per_m2": -5.35, "asymmetry": 0.83, "isotope": "17O", "quadrupole_coupling_size_MHz": 3.31, "highest_NQR_line_MHz": 0.902}, "O2": {"Vzz_1e21_V_per_m2": -1.92, "asymmetry": 0.77, "isotope": "17O", "quadrupole_coupling_size_MHz": 1.19, "highest_NQR_line_MHz": 0.326}, "O3": {"Vzz_1e21_V_per_m2": -2.99, "asymmetry": 0.81, "isotope": "17O", "quadrupole_coupling_size_MHz": 1.85, "highest_NQR_line_MHz": 0.506}}}, "ground_state": {"method": "r²SCAN+U", "program": "dft", "energy_above_hull_meV_per_atom": 85, "magnetic_order": "ferrimagnetic", "kind_of_order_is_decided_in_this_method": false}, "notes_on_the_results": {"notes": ["By Löwdin's projections, Cu's d orbitals hold 9.31 electrons, and dxy + dx²−y² − (dxz + dyz)/2 − dz² is −0.58, with z along the axis of Vzz. These counts move charge from anions to cations, so they compare only between sites with like neighbours, and to about 0.03 electron. A positive imbalance makes Vzz more positive, but uneven p orbitals, which aren't counted, often outweigh it.", "Where the asymmetry is near 1, Vzz's sign and axis say little.", "The remaining notes are on the crystal's structure and ground state.", "Another structure of this formula, one from Alexandria in space group R-3, lies 16 meV per atom below the crystal.", "The magnetic order is undecided, since the lowest states are too close to rank with confidence.", "The electrons with a U may settle in several states, and this is the lowest that a search found in this cell."]}, "run_times": {"this_property": ["r²SCAN+U single point with electric field gradients (10 atoms, 455 k-points, spin-polarised): 43 s on 16 vCPUs (Intel Xeon).", "r²SCAN+U single point (10 atoms, 455 k-points, spin-polarised): 56 s on 16 vCPUs (Intel Xeon).", "Together these used 26 vCPU-minutes."]}}